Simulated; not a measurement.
{"formula": "Na3Ca2BiO6", "space_group": "Fddd", "property": "lattice thermal conductivity", "of": {"temperature_K": 600}, "method": {"name": "the phonons' Boltzmann equation with three-phonon, four-phonon and isotope scattering, and wave-like tunnelling between branches, on forces from r²SCAN", "program": "The DFT code, phono3py 4.13 and FourPhonon 1.3, with our own scripts for the force constants", "known_error": "In our test of r²SCAN near 300 K on 7 crystals with such strongly damped phonons, it was typically a factor of 1.4 from the measured value, and mostly too low."}, "notes": ["The conductivity is a mean over directions, for the perfect lattice as it is at 0 K, whether or not that survives to this temperature.", "The force constants were fitted to the forces in 58 randomly displaced supercells, with Born charges found by perturbation theory with r²SCAN.", "The strongest bonds set the cubic forces' share, which says little of a loosely held atom.", "The carriers' medians are weighted by the heat that each mode carries, and that of the free path needn't be the product of the other two. These medians follow whichever modes still carry the heat, so more scattering can raise them.", "Branches are counted from the lowest at each wavevector.", "The phonons' mesh has 300 wavevectors, and a listed mode's share of the heat is that of all its equivalent wavevectors together. The modes nearest Γ also stand for the longer waves that the mesh misses, so their shares, and those of the lowest frequencies, depend on the mesh. The four-phonon rates are sampled at random, so the lifetime and share of a mode that is scattered mostly that way can be far off.", "Tunnelling between branches is in the conductivity, and is left out of the shares of the heat and of the medians.", "An element's sites are numbered in the order in which the structure lists them.", "Wavevectors q are in the reciprocal axes of the conventional cell.", "The vibrations are calculated without spin–orbit coupling, which can shift them with such heavy atoms.", "The remaining notes are on the crystal's structure and ground state.", "The gap in r²SCAN is typically 20 to 30% too narrow, by our tests."], "caution": "Some of these results are doubtful; see the notes after them.", "values": {"conductivity_W_per_m_K": 2.0, "conductivity_by_axis_W_per_m_K": {"a": 2.0, "b": 2.0, "c": 2.0}, "isotopically_pure_conductivity_W_per_m_K": 2.0, "conductivity_in_100_nm_grains_W_per_m_K": 1.6, "conductivity_by_axis_within_one_100_nm_grain_W_per_m_K": {"a": 1.7, "b": 1.6, "c": 1.5}, "frequency_below_which_heat_is_carried_in_100_nm_grains_cm-1": {"50%": 66, "90%": 222}, "percent_of_heat_by_the_lowest_three_branches_in_100_nm_grains": 69, "lattice_thermal_diffusivity_mm2_per_s": 0.68, "isochoric_heat_capacity_MJ_per_m3_K": 2.96, "heat_carriers": {"median_free_path_nm": 21, "median_speed_km_per_s": 3.2, "median_lifetime_ps": 5.1, "percent_of_heat_capacity_that_carries_half_the_heat": 0.32}, "frequency_below_which_heat_is_carried_cm-1": {"50%": 52, "90%": 184}, "percent_of_heat_by_frequency_cm-1": {"0 to 50": 42, "50 to 100": 42, "100 to 150": 4, "150 to 200": 3, "200 to 250": 3, "250 to 300": 1, "over 300": 5}, "percent_of_heat_by_branch": {"1": 17, "2": 39, "3": 21, "4": 4, "5": 4, "6": 1, "7 to 72": 15}, "modes_that_carry_the_most_heat": [{"branch": 2, "at": "q = (0, 0, 1/3)", "equivalent_wavevectors": 2, "frequency_cm-1": 20, "speed_km_per_s": 3.5, "lifetime_ps": 72, "percent_of_heat": 5.7}, {"branch": 2, "at": "q = (0, 1/5, 0)", "equivalent_wavevectors": 2, "frequency_cm-1": 24, "speed_km_per_s": 3.4, "lifetime_ps": 48, "percent_of_heat": 5.1}, {"branch": 1, "at": "q = (0, 1/5, 0)", "equivalent_wavevectors": 2, "frequency_cm-1": 24, "speed_km_per_s": 3.4, "lifetime_ps": 41, "percent_of_heat": 4.3}, {"branch": 2, "at": "q = (1/5, 0, 1/3)", "equivalent_wavevectors": 4, "frequency_cm-1": 39, "speed_km_per_s": 3.4, "lifetime_ps": 18, "percent_of_heat": 4.3}, {"branch": 3, "at": "q = (0, 0, 1/3)", "equivalent_wavevectors": 2, "frequency_cm-1": 34, "speed_km_per_s": 6.0, "lifetime_ps": 18, "percent_of_heat": 4.3}, {"branch": 2, "at": "q = (1/5, 0, 0)", "equivalent_wavevectors": 2, "frequency_cm-1": 35, "speed_km_per_s": 3.5, "lifetime_ps": 22, "percent_of_heat": 3.7}, {"branch": 3, "at": "q = (0, 1/5, 1/3)", "equivalent_wavevectors": 4, "frequency_cm-1": 50, "speed_km_per_s": 5.4, "lifetime_ps": 6.6, "percent_of_heat": 3.0}, {"branch": 2, "at": "q = (1/5, 1/5, 2/3)", "equivalent_wavevectors": 8, "frequency_cm-1": 57, "speed_km_per_s": 3.2, "lifetime_ps": 9.0, "percent_of_heat": 2.5}], "heat_capacity_weighted_anharmonic_linewidth_percent_of_frequency": 5.7, "that_linewidth_without_four_phonon_scattering_percent": 3.0, "cubic_forces_at_classical_thermal_displacements_percent_of_harmonic": 25, "four_phonon_percent_of_heat_carrying_phonons_scattering": 16, "tunnelling_percent_of_conductivity": 25}, "structure": {"origin_choice": 2, "cell": {"a": 6.695, "b": 9.595, "c": 19.934}, "sites": [["Na", "8a", 0.125, 0.125, 0.125], ["Na", "16g", 0.125, 0.125, 0.2881], ["Ca", "16g", 0.125, 0.125, 0.4555], ["Bi", "8b", 0.125, 0.125, 0.625], ["O", "16f", 0.125, 0.4027, 0.125], ["O", "32h", 0.0992, 0.3711, 0.7981]], "relaxed_in": "r²SCAN", "starting_structure": "a measured one from the Crystallography Open Database"}, "ground_state": {"method": "r²SCAN", "program": "dft", "energy_above_hull_meV_per_atom": 0, "magnetic_order": "none"}, "notes_on_the_results": {"notes": ["The conductivity would be 20% higher without four-phonon scattering, and 2% higher in the relaxation-time approximation.", "Our own correction for the longest sound waves, which phono3py's mesh samples poorly, gives 13% of the conductivity.", "The grains' walls are taken to scatter every phonon. The conductivity in grains includes 0.50 W/(m K) of tunnelling, which was calculated again with the walls' scattering added to the modes' widths. The values by axis within one grain include tunnelling.", "Tunnelling isn't calculated again for the mean values without four-phonon scattering and with one isotope of each element, but is held at 0.50 W/(m K).", "By the fitted force constants, the lowest optical mode at Γ is 82 cm⁻¹, moving the atoms mostly along a, with 71% of its kinetic energy on Bi, 15% on O and 11% on Na; and the lowest mode of the waves that double the cell, at the zone-boundary point q = (0, 0, 1), is 50 cm⁻¹, with 54% of its kinetic energy on Bi, 20% on O (13% on O2), 13% on Ca and 13% on Na. A mode can be low because its atoms are heavy, so these shares needn't show which atom is held most loosely.", "At 600 K its phonons are strongly damped. Heat then also shifts their frequencies, which is left out, and can change the value by a third or more.", "A separate calculation of its harmonic spectrum, by frozen waves, found no imaginary mode at its own wavevectors."]}, "run_times": {"this_property": ["Drawing of randomly displaced supercells: 2 s on 4 vCPUs (AMD EPYC).", "r²SCAN single point, 60 runs: from 8 s (96 atoms, 2 k-points) to 28 s (120 atoms, 6 k-points) on 16 vCPUs (AMD EPYC), summing to 17 min.", "r²SCAN single point, 2 runs (72 atoms, 3 k-points): 20 to 23 s each on 4 vCPUs (AMD EPYC).", "r²SCAN DFPT permittivity and Born charges with their ground state (24 atoms, 48 k-points, further k-points of its own for the field's response): 44 s on 4 vCPUs (Intel Xeon 6975P-C).", "phono3py and FourPhonon, phonon Boltzmann transport with three-phonon scattering and randomly sampled four-phonon processes, after a fit of force constants to given forces (24 atoms, 300 three-phonon q-points): 5.0 min on 16 vCPUs (AMD EPYC).", "Together these used 5.9 vCPU-hours."]}}